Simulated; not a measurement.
{"material": "AuSn with Pd on 5 of 10 Au sites and Zn on 1 of 10 Sn sites", "family": "alloyed compounds of solder joints and wire bonds", "design": {"compound": "AuSn", "pad_additive": "Pd", "pad_percent": 50, "solder_additive": "Zn", "solder_percent": 10}, "formula": "Au5Pd5Sn9Zn", "started_from": "a measured structure of the plain compound (Zeitschrift für Physikalische Chemie, Abteilung B: Chemie der Elementarprozesse, Aufbau der Materie 14, 91, 1931; Crystallography Open Database 1510301)", "space_group_of_that_start": "P6_3/mmc", "method": "r²SCAN, at 0 K, with the cell and atoms relaxed and without spin–orbit coupling", "check_against_measurements": {"summary": "For plain compounds the change of volume passed its check against diffraction, where differences between two missed by 1.6 percentage points (root mean square, 106 crystals), or 2.1 for those of Fe and Co (19). So did an additive's effect on it in alloys without Fe or Co, missing by 0.8 in 10 series. The heat was compared with calorimetry on 52 crystals, and on 11 additions, whose effects it missed by 3.7 kJ for each mole of atoms, against a bar of 2.5, and the energy above rivals is unchecked.", "properties": {"change of volume": {"bar": "missed, with an error in an additive's effect of 1.01 percentage points in alloys with Fe or Co, the only ones that missed, against a bar of 1 and 1.7 for predicting no change", "least_change_taken_as_resolved": "2.2 percentage points"}, "heat of reaction": {"bar": "missed, with an error in a change of 11 kJ for each mole of atoms, against a bar of 8 and 27 for predicting no change", "least_change_taken_as_resolved": "11.1 kJ/mol of atoms"}}}, "warnings": "The compound is in the lowest of the ordered structures that were tried, which isn't always the one that is known, and it may form only when hot or under pressure. Most measured compounds of Cu, Ni, Fe and Co give out more heat than is calculated, so a positive heat needn't mean that one doesn't form. The rivals are the elements and a list of binary compounds, calculated in the same way, with no solid solutions or ternary compounds. Phonons aren't tested.", "volume_change_on_forming_from_the_solid_elements_percent": -1.47, "heat_of_formation_kJ_per_mole_of_atoms": -35.97, "energy_above_its_rivals_kJ_per_mole_of_atoms": 1.34, "rivals_lowest_mixture_by_shares_of_the_atoms": {"AuSn": 0.4, "AuZn": 0.1, "PdSn": 0.5}, "largest_move_of_an_atom_on_relaxing_angstrom": 0.18, "largest_strain_of_the_cells_shape_percent": 4.5, "passes_the_test_of_stability": true, "test_of_stability": "On relaxing, no atom moves by over 0.6 Å and the cell's shape strains by at most 12%. The crystal also lies at most 5 kJ for each mole of atoms above its rivals, or, if the compound without additives already lies above its own rivals, at most 5 kJ more than that.", "volume_cubic_angstrom_per_atom": 20.928, "density_g_per_cm3": 10.516, "structure_before_relaxing": {"cell_angstrom": [[6.876, 0.0, 0.0], [0.0, 7.3407, 0.0], [-0.3454, -3.6703, 8.3434]], "symbols": ["Au", "Au", "Sn", "Sn", "Au", "Pd", "Sn", "Sn", "Pd", "Pd", "Sn", "Sn", "Au", "Pd", "Sn", "Sn", "Au", "Pd", "Sn", "Zn"], "fractional_positions": [[0.8, 0.4, 0.8], [0.5, 0.5, -0.0], [0.45, 0.18333, 0.7], [0.15, 0.61667, 0.9], [0.6, 0.8, 0.6], [0.3, 0.9, 0.8], [0.25, 0.58333, 0.5], [0.95, 0.01667, 0.7], [0.0, 0.0, 0.0], [0.7, 0.1, 0.2], [0.65, 0.78333, 0.9], [0.35, 0.21667, 0.1], [0.4, 0.2, 0.4], [0.1, 0.3, 0.6], [0.05, 0.98333, 0.3], [0.75, 0.41667, 0.5], [0.2, 0.6, 0.2], [0.9, 0.7, 0.4], [0.85, 0.38333, 0.1], [0.55, 0.81667, 0.3]]}, "structure_after_relaxing": {"cell_angstrom": [[6.9978, -0.0045, -0.2152], [-0.0049, 7.1533, -0.0081], [-0.6104, -3.5851, 8.3846]], "symbols": ["Au", "Au", "Sn", "Sn", "Au", "Pd", "Sn", "Sn", "Pd", "Pd", "Sn", "Sn", "Au", "Pd", "Sn", "Sn", "Au", "Pd", "Sn", "Zn"], "fractional_positions": [[0.79814, 0.39518, 0.79819], [0.50788, 0.52285, 0.01712], [0.44159, 0.18196, 0.70284], [0.14802, 0.62724, 0.89945], [0.59523, 0.79083, 0.58705], [0.3048, 0.89866, 0.79934], [0.23521, 0.58676, 0.5061], [0.95925, 0.00984, 0.69597], [-0.00147, 0.00791, -0.00227], [0.69454, 0.08434, 0.20001], [0.65593, 0.79559, 0.90049], [0.35242, 0.20314, 0.09456], [0.4009, 0.18847, 0.39804], [0.10329, 0.30237, 0.60132], [0.04046, 0.98641, 0.29632], [0.76062, 0.40908, 0.48848], [0.20612, 0.60241, 0.20688], [0.89323, 0.70721, 0.39342], [0.84617, 0.3759, 0.11017], [0.55765, 0.82382, 0.30651]]}, "additives_sites": "One ordered arrangement, the lowest that the learned potential PET-MAD found on relaxing candidates. It also gave the starting volume.", "run_times": ["search of arrangements with the learned potential PET-MAD (20 atoms): 100 s on 16 vCPUs (AMD EPYC).", "r²SCAN relaxation of the cell, 2 runs (20 atoms): 676 to 3,411 s each on 16 vCPUs (Intel Xeon).", "r²SCAN bands in the DFT code (20 atoms): 231 s on 16 vCPUs (Intel Xeon)."]}